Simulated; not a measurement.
{"fragment": "CH3C(CH2)CH2", "formula": "C4H7", "face": "Cu(111)", "about": "Part of a network of reactions for the thermal atomic layer deposition of Cu on itself. The slab was cut from the crystal at rev-vdW-DF2's lattice (a = 3.608 Å), and is 6.2 Å thick, with its lowest 50% of atoms held. In rev-vdW-DF2's tests of this slab with Cl, CO and an adatom, a finer k-mesh than the energies' moved an energy of adsorption by up to 0.02 eV (1.4%), a wider cell (where the site was the same) by 0.03 eV (2.2%), and more held layers by 0.04 eV (3.0%), where the percentages are of those energies' mean size.", "method": "Plane-wave PAW DFT. rev-vdW-DF2 made the structures and vibrations, from starts that learned potentials proposed, and r²SCAN+rVV10, optB88-vdW and RPBE are single points on those structures. optB88-vdW is close kin to rev-vdW-DF2, so their agreement shows little, and RPBE has no dispersion, so it binds large fragments too weakly. A star marks what is adsorbed. Each fragment is alone in its cell on a clean face, where a film that grows is crowded and rough. Energies are electronic, with no zero-point energy unless they say so. The slab is Cu64, with its lowest 32 atoms held, in a cell of 0.90 nm² by 22.5 Å, with a dipole correction. Its k-mesh is 2×2 shifted for structures and 4×4 shifted for energies, which are extrapolated from a Gaussian smearing of 0.2 eV. Each energy had a search for lower electronic states. rev-vdW-DF2's also tested for a magnet, and the other methods have spin only where it found one. Free molecules and solids were relaxed in rev-vdW-DF2 too, in cells and meshes of their own, and each method has one cutoff for them and the slab. Atoms count as bonded within 1.22 times the sum of their covalent radii plus 0.1 Å, and hollows of different stacking aren't told apart. Wavenumbers are with the slab held still, so by the reduced mass the stretch of a bond to one of its atoms is too low, by up to about half where that atom is much the lighter.", "search": "The learned potential PET-MAD relaxed 112 starts, which were made by docking it at random sites. It then tried 64 changes to the lowest. Another learned potential relaxed 144 more starts. DFT relaxed 5 of the proposed structures.", "known_errors": ["Against 9 binding energies of H, O and small molecules on Ru, Rh and Ir, derived from measurements, the mean absolute error was 0.33 eV (29% of the mean size) in rev-vdW-DF2, 0.49 (43%) in r²SCAN+rVV10, 0.33 (29%) in optB88-vdW and 0.29 (25%) in RPBE. In rev-vdW-DF2, all of them were too strong. RPBE's error is mostly that of NH₃ and two alkanes, which it binds too weakly or not at all. In rev-vdW-DF2, 7 differences between them of over 0.2 eV (0.61 on average) were 25% off, and 100% had the right sign. So rev-vdW-DF2 missed our pass mark (0.2 eV and 25%, with differences under 50% off and 85% right in sign). Trends between faces are barely tested. No measured case had a halogen, a precursor or a large ligand, or was on Mo or a compound.", "A random 75 early fragments were searched again, about three times as hard and from another seed. In rev-vdW-DF2 that found a state over 0.1 eV lower (3% of a mean formation energy) in 6 of them, by at most 0.8 eV. The larger ones among them had had about 50 to 65 starts on PET-MAD, where later ones have 112."], "first_starts_that_became_something_else_on_PET-MAD": {"cyclo[C(CH3)CH2CH2]*": 3}, "formation_energy_eV": {"reaction": "4 CH4(g) → CH3C(CH2)CH2* + 4.5 H2(g)", "rev-vdW-DF2": 3.43, "r²SCAN+rVV10": 3.58, "optB88-vdW": 3.37, "RPBE": 4.88, "range": "1.51 eV, 40% of their mean size (0.21 eV without RPBE)", "signs": "agree"}, "in_rev-vdW-DF2": {"bonded": "C to 1 Cu (×2)", "bonds_to_the_slab_Å": {"C1–Cu(s)": [2.11], "C5–Cu(s)": [2.12]}, "own_bonds_Å": {"C1–C4": 1.42, "C4–C5": 1.42, "C4–C8": 1.51}, "bader_charge_e": -0.21, "bader_charges_e": {"C1": -0.17, "C4": -0.02, "C5": -0.17, "C8": 0.0}, "work_function_eV": {"clean": 5.02, "with_it": 4.26}, "d_band_centre_of_the_bonded_atoms_when_clean_eV": -2.44, "largest_move_of_a_slab_atom_Å": 0.16, "wavenumbers_cm-1": "23 67 71 144 174 271 291 402 408 517 650 723 767 826 879 963 976 1019 1020 1300 1314 1348 1408 1425 1442 1451 2915 2972 2990 2995 3002 3078 3078", "structure_Å": "C1 0.00 0.00 2.24; H2 -0.01 -1.02 2.64; H3 -0.96 0.53 2.34; C4 1.19 0.76 2.42; C5 1.23 2.17 2.24; H6 2.10 2.70 2.64; H7 0.29 2.72 2.34; C8 2.42 0.06 2.93; H9 3.35 0.57 2.63; H10 2.47 -0.99 2.62; H11 2.38 0.08 4.04; Cu(s) 0.25 -0.23 0.15; Cu(s) 1.57 2.07 0.15"}, "run_times": ["a search for a fragment's poses with the learned potential PET-MAD (75 atoms): 491 s on 16 vCPUs (AMD EPYC).", "relaxations with a learned potential, and not DFT (75 atoms): 10 s on one shared H100.", "rev-vdW-DF2 relaxation of a slab, 6 runs (64 to 75 atoms): 33 to 755 s each on 16 vCPUs (AMD EPYC, Intel Xeon).", "rev-vdW-DF2 single point on a slab, with a search for lower electronic states, 3 runs (64 to 75 atoms): 61 to 1,008 s each on 16 vCPUs (AMD EPYC, Intel Xeon).", "r²SCAN+rVV10 single point on a slab, with a search for lower electronic states, 2 runs (64 to 75 atoms): 156 to 361 s each on 16 vCPUs (AMD EPYC).", "optB88-vdW single point on a slab, with a search for lower electronic states, 2 runs (64 to 75 atoms): 51 to 215 s each on 16 vCPUs (AMD EPYC, Intel Xeon).", "RPBE single point on a slab, with a search for lower electronic states, 2 runs (64 to 75 atoms): 42 to 59 s each on 16 vCPUs (AMD EPYC).", "rev-vdW-DF2 force constants of an adsorbate by finite differences in the DFT code, 2 runs (75 atoms): 479 to 765 s each on 16 vCPUs (AMD EPYC, Intel Xeon)."]}